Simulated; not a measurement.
{"formula": "Zr2FeSi", "space_group": "Amm2", "property": "magnetocrystalline anisotropy and orbital moments", "method": {"name": "r²SCAN with spin–orbit coupling, in the projected form, by second variation, summed by tetrahedra", "program": "dft", "known_error": "On 20 ferromagnetic metals in our tests, given their measured structures and orders, it had the measured easy direction for 16 and the anisotropy constant within a factor of two for 10, but another order can reverse its sign. r²SCAN has no unique form for spins that can tilt. On 60 random magnets with small cells, in the DFT code but with smearing, older PAW data and coarser k-meshes, the spin–orbit part in its multicollinear form, which we trust less, differed from the projected form's by a median of 21%, and had the other sign for 6. In the projected form, second variation came within 10% of self-consistent runs for 56 of the 58 of those that had both."}, "notes": ["The anisotropy is for 0 K, and includes the dipolar energy. We haven't tested the orbital moments against measurements.", "An element's sites are numbered as they come in the structure.", "The remaining notes are on the crystal's structure and ground state.", "r²SCAN puts the magnetic metals Cr, Fe and Co too low in energy beside many of their compounds, so one that has been made can seem unstable, most of all where that element is among its competing phases.", "r²SCAN can give a metal moments that are too large, or that the real one lacks, and can choose the wrong order."], "values": {"anisotropy_constant_MJ_per_m3": 0.21, "anisotropy_energy_meV_per_magnetic_atom": 0.092, "easy_axis": "c", "hard_axis": "a", "direction_is_clear_of_the_k_point_error": false, "orbital_moments_μB": {"spins along c": {"Zr1": 0.0, "Fe": 0.045}, "spins along b": {"Zr1": -0.013, "Fe": 0.047}}}, "structure": {"cell": {"a": 3.904, "b": 3.608, "c": 10.096}, "sites": [["Zr", "2a", 0, 0, 0], ["Zr", "2b", 0.5, 0, 0.2872], ["Fe", "2a", 0, 0, 0.7276], ["Si", "2b", 0.5, 0, 0.5745]], "relaxed_in": "r²SCAN", "starting_structure": "a calculated one from the Alexandria database"}, "ground_state": {"method": "r²SCAN", "program": "dft", "energy_above_hull_meV_per_atom": 136, "magnetic_order": "antiferromagnetic"}, "notes_on_the_results": {"notes": ["In the calculated order, spins are parallel out to 3.61 Å, and opposed in all of the Fe–Fe pairs at 3.90 Å and in all at 5.32 Å. The real crystal's pattern can be another.", "Spin–orbit coupling is added to the collinear state by second variation. In r²SCAN the spin moments within atomic spheres are Zr1 ±0.18, Fe ±2.19 μB.", "The easiest direction comes out as c. Spins along b cost 0.092 meV per magnetic atom more, and along a, the hardest, 0.123. The barrier between the first two is K = 0.207 MJ/m³, to within about 0.109 from the k-points and how they are summed. K is too near its error, so which direction is easier isn't settled.", "In meV per magnetic atom, the energy along b less that along c is made of +0.200 from spin–orbit coupling in second variation with smearing, −0.097 from removing the smearing and −0.012 from the dipolar fields between the atoms (without a sample's shape). Half the change in each element's spin–orbit energy is Zr +0.058, Fe +0.141, Si −0.004. That splits what two elements cause together equally between them, and would add up to the first part if second order were exact.", "Orbital moments are means over a site's atoms, projected on orthogonalised (Löwdin) atomic orbitals, in second variation, and positive where parallel to the atom's spin.", "The dipolar part is summed over the spin density of the run without spin–orbit coupling. It leaves out each atom's field on itself, taking an atom to be all the points that lie nearest to it.", "In its projected form, r²SCAN sees the spin density only along the direction that is being tested, so a tilt of the spins away from that direction has no exchange field.", "The finest k-mesh has 2,592 points. The directions' energies are summed on it by tetrahedra, which have no smearing but converge more slowly with the k-mesh. The density, the spin and orbital moments and the elements' shares have a Gaussian smearing of 0.1 eV. The PAW data and the cutoff, of 561 eV, are the defaults of the DFT code."]}, "run_times": {"this_property": ["r²SCAN single point (8 atoms, 324 k-points, spin-polarised): 41 s on 4 vCPUs (Intel Xeon).", "NumPy and SciPy, dipolar sum over the spin density: 5 s on 4 vCPUs (Intel Xeon).", "r²SCAN single point with force-theorem magnetic anisotropy, continued from the converged state (8 atoms, 324 k-points, 2,592-point k-mesh for the non-self-consistent bands, spin-polarised): 5.1 min on 4 vCPUs (Intel Xeon).", "Together these used 23 vCPU-minutes."]}}